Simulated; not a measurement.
{"material": "amorphous Si₇₃P₂₇ oxide", "family": "silicate glasses and oxynitrides", "design": {"base": "Si", "second": "P", "second_percent": 27, "third": null, "third_percent": 0, "fourth": null, "fourth_percent": 0, "nitrogen": 0}, "nominal_atomic_percent": {"O": 68.1, "P": 8.61, "Si": 23.29}, "method": "One cell of this glass, which learned potentials quenched from the melt and DFT then relaxed. One cell's values scatter about the glass's. Springs kept the hot anions from pairing. So fast a quench leaves more disorder than a real glass has, and the composition may really crystallise or unmix. VASP then calculated the cells in r²SCAN+rVV10 at one k-point, without spin. A cell counts as relaxed if no force is over 0.15 eV/Å. A learned potential proposes how the ions follow a strain or a field, and directions in which it slides are pinned. That can leave one cell's modulus a fifth too high. The moduli are Voigt's averages, an upper bound. Neighbours are counted within 1.32 times the cation's usual distance to its three nearest anions, and their means are over the cations. The mean bond length averages each kind of bond's median. The formation energy is from the elements' crystals and molecules, whose runs had their own cutoff and k-meshes, with no correction. The electrons' responses are plain r²SCAN's. The spectrum is of independent electrons on a finer mesh, with the empty bands raised by HSE06's shift. Tauc's line is fitted where α is 30,000 to 200,000 per cm, and no gap is given where it ends well below the cells' lowest transitions. The index is at 633 nm, from ε∞ in a finite field, with that spectrum's dispersion.", "check_against_measurements": {"summary": "Against measurements on dense films and bulk glasses of oxides and oxynitrides, this method's mean error, and its root-mean-square error in a change, were: density 1% low and 5% (45 cases); Young's modulus 18% low and 21% (29 cases); index 1% high and 3% (34 cases); dielectric constant κ 3% low and 37% (76 cases); Tauc gap 13% low and 23% (31 cases, and 1 with no value). Over amorphous materials of all sorts, they were 1% high and 2% for 50 bond lengths, and 1% high and 13% for 53 coordination numbers. No formation energy or thermal conductivity was compared.", "properties": {"density": {"bar": "met", "least_change_taken_as_resolved": "12%"}, "Young's modulus": {"bar": "missed, with an error in a change of 21% (23% among films), against a bar of 11% and 64% for predicting no change", "least_change_taken_as_resolved": "26%"}, "refractive index": {"bar": "missed, with an error in a change of 4.1% among films, against a bar of 3.5% and 19% for predicting no change", "least_change_taken_as_resolved": "7%"}, "dielectric constant κ": {"bar": "missed, with an error in a change of 37% (45% among films), against a bar of 15% and 90% for predicting no change", "least_change_taken_as_resolved": "57%"}, "Tauc gap": {"bar": "missed, with an error in a change of 23%, against a bar of 9% and 39% for predicting no change", "least_change_taken_as_resolved": "26%"}, "mean bond length": {"bar": "missed, with an error in a change of 2.7% among films, against a bar of 2% and 22% for predicting no change", "least_change_taken_as_resolved": "4%"}, "mean coordination number": {"bar": "missed, with an error in a change of 13% (15% among films), against a bar of 10% and 69% for predicting no change", "least_change_taken_as_resolved": "17%"}}}, "atoms_in_the_cell": {"O": 71, "P": 10, "Si": 23}, "density_g_per_cm3": 2.491, "youngs_modulus_gpa": 74.241, "mean_coordination": 4.061, "mean_bond_length_angstrom": 1.598, "formation_energy_ev_per_atom": -2.742, "static_dielectric_constant": 4.572, "refractive_index": 1.517, "tauc_gap_ev": 7.909, "bulk_modulus_gpa": 44.683, "shear_modulus_gpa": 30.35, "electronic_dielectric_constant": 2.277, "hse06_gap_between_levels_at_gamma_ev": 6.268, "failures": [], "structure_from_the_learned_potential": {"cubic_cell_side_angstrom": 11.146, "positions_angstrom": {"O": [[0.031, 9.652, 9.056], [4.352, 2.304, 2.315], [1.91, 9.034, 2.959], [6.806, 1.112, 9.625], [7.237, 10.547, 0.556], [4.317, 5.196, 9.073], [3.385, 3.781, 7.019], [2.127, 9.778, 0.503], [6.794, 9.918, 3.195], [4.084, 6.516, 4.255], [2.865, 5.764, 2.319], [10.765, 11.138, 4.128], [3.429, 7.637, 8.751], [4.276, 10.108, 10.081], [1.836, 1.901, 6.059], [9.109, 4.073, 7.289], [1.523, 8.462, 7.305], [5.972, 1.091, 3.592], [1.441, 6.689, 4.55], [11.03, 2.043, 10.757], [2.393, 10.636, 8.411], [8.883, 10.966, 2.339], [2.519, 1.734, 0.765], [4.63, 0.822, 8.202], [4.67, 9.531, 7.461], [9.82, 6.402, 1.195], [7.563, 6.688, 7.349], [10.372, 2.153, 5.912], [7.755, 4.811, 2.61], [5.722, 3.175, 8.171], [8.922, 10.744, 9.762], [5.858, 7.873, 5.811], [0.398, 8.128, 1.168], [0.889, 5.159, 0.699], [5.303, 10.398, 5.049], [9.555, 6.132, 8.656], [9.215, 8.665, 2.045], [0.277, 1.697, 8.196], [11.131, 4.705, 5.751], [9.616, 8.335, 10.753], [6.612, 3.315, 4.371], [10.494, 1.621, 2.169], [3.384, 8.701, 5.304], [8.376, 4.124, 9.711], [8.9, 3.942, 4.682], [9.849, 3.84, 1.128], [1.281, 6.278, 8.622], [2.871, 6.541, 6.629], [4.195, 2.438, 4.967], [2.063, 2.95, 9.637], [9.848, 7.235, 6.332], [3.36, 4.162, 0.416], [7.017, 8.242, 1.323], [5.264, 6.411, 2.019], [4.408, 8.676, 1.164], [7.198, 5.762, 4.857], [8.882, 8.495, 8.333], [5.45, 5.372, 6.718], [10.856, 4.091, 9.081], [4.791, 4.365, 3.289], [4.202, 0.062, 1.362], [0.113, 10.507, 1.677], [2.952, 6.605, 10.984], [0.03, 5.031, 3.15], [7.7, 0.093, 5.228], [5.464, 7.071, 10.568], [4.578, 2.263, 10.351], [2.189, 4.135, 4.623], [2.429, 0.768, 3.097], [8.561, 1.664, 0.298], [0.428, 10.851, 6.68]], "P": [[9.04, 7.151, 7.536], [9.393, 4.54, 8.761], [1.232, 9.42, 1.741], [2.173, 7.163, 7.89], [6.576, 11.015, 4.329], [7.59, 4.469, 4.015], [4.281, 5.708, 2.961], [10.312, 0.181, 2.769], [10.006, 7.902, 1.024], [3.318, 1.191, 2.025]], "Si": [[4.097, 6.59, 9.837], [5.613, 7.636, 0.957], [4.836, 9.131, 5.909], [9.945, 2.286, 0.779], [4.71, 4.364, 7.728], [3.775, 9.948, 0.454], [2.854, 7.203, 5.115], [0.915, 5.144, 4.509], [7.851, 0.458, 10.656], [1.063, 9.942, 7.842], [0.437, 1.333, 6.612], [10.705, 5.07, 1.62], [2.453, 5.417, 0.77], [2.884, 3.052, 5.651], [6.489, 6.435, 6.146], [9.659, 9.37, 9.458], [5.223, 2.613, 3.734], [5.494, 1.861, 9.082], [9.898, 3.683, 5.908], [3.999, 10.531, 8.528], [3.144, 2.765, 10.815], [7.757, 9.691, 1.882], [0.487, 2.686, 9.42]]}}, "structure_relaxed_by_dft": {"cubic_cell_side_angstrom": 11.172, "positions_angstrom": {"O": [[0.02, 9.676, 9.063], [4.387, 2.302, 2.292], [1.908, 9.045, 2.971], [6.812, 1.112, 9.662], [7.255, 10.574, 0.568], [4.307, 5.2, 9.1], [3.386, 3.794, 7.032], [2.125, 9.792, 0.523], [6.816, 9.946, 3.213], [4.087, 6.524, 4.267], [2.868, 5.794, 2.327], [10.797, 0.013, 4.132], [3.433, 7.646, 8.77], [4.272, 10.106, 10.11], [1.846, 1.904, 6.053], [9.141, 4.073, 7.32], [1.535, 8.483, 7.331], [5.953, 1.074, 3.616], [1.442, 6.706, 4.564], [11.066, 2.049, 10.774], [2.393, 10.655, 8.441], [8.915, 10.982, 2.357], [2.537, 1.742, 0.764], [4.634, 0.812, 8.249], [4.665, 9.547, 7.484], [9.852, 6.42, 1.186], [7.601, 6.693, 7.342], [10.4, 2.158, 5.929], [7.849, 4.885, 2.63], [5.722, 3.174, 8.189], [8.924, 10.743, 9.786], [5.862, 7.88, 5.841], [0.393, 8.151, 1.177], [0.886, 5.168, 0.713], [5.352, 10.407, 5.087], [9.587, 6.141, 8.655], [9.237, 8.69, 2.018], [0.309, 1.718, 8.205], [11.145, 4.72, 5.762], [9.659, 8.347, 10.766], [6.648, 3.318, 4.27], [10.522, 1.61, 2.158], [3.397, 8.726, 5.306], [8.404, 4.154, 9.734], [8.893, 3.955, 4.728], [9.875, 3.839, 1.134], [1.288, 6.285, 8.622], [2.882, 6.573, 6.641], [4.209, 2.472, 4.968], [2.07, 2.982, 9.672], [9.886, 7.259, 6.347], [3.362, 4.177, 0.442], [7.023, 8.266, 1.338], [5.267, 6.429, 2.036], [4.411, 8.689, 1.182], [7.166, 5.744, 4.871], [8.901, 8.494, 8.349], [5.459, 5.384, 6.759], [10.881, 4.105, 9.109], [4.772, 4.377, 3.286], [4.205, 0.06, 1.35], [0.112, 10.518, 1.695], [2.943, 6.618, 11.006], [0.021, 5.048, 3.16], [7.727, 0.126, 5.215], [5.46, 7.086, 10.604], [4.586, 2.283, 10.375], [2.184, 4.153, 4.636], [2.462, 0.789, 3.095], [8.598, 1.652, 0.287], [0.44, 10.882, 6.696]], "P": [[9.071, 7.162, 7.543], [9.423, 4.555, 8.784], [1.228, 9.431, 1.757], [2.18, 7.179, 7.905], [6.593, 11.041, 4.341], [7.622, 4.494, 4.011], [4.281, 5.725, 2.969], [10.34, 0.182, 2.773], [10.031, 7.916, 1.012], [3.342, 1.198, 2.014]], "Si": [[4.096, 6.6, 9.863], [5.621, 7.649, 0.97], [4.846, 9.146, 5.932], [9.978, 2.287, 0.769], [4.71, 4.369, 7.756], [3.774, 9.955, 0.461], [2.857, 7.227, 5.123], [0.906, 5.162, 4.52], [7.867, 0.451, 10.68], [1.065, 9.964, 7.858], [0.449, 1.338, 6.62], [10.72, 5.079, 1.627], [2.45, 5.436, 0.78], [2.888, 3.067, 5.658], [6.495, 6.439, 6.168], [9.676, 9.379, 9.469], [5.23, 2.616, 3.722], [5.504, 1.863, 9.111], [9.918, 3.689, 5.931], [3.998, 10.543, 8.56], [3.154, 2.79, 10.846], [7.777, 9.714, 1.893], [0.498, 2.702, 9.438]]}}, "run_times": ["melt and quench on the learned potential PET-MAD-S 1.6 (with VASP's single points, to correct its pressure), 6 runs (97 to 104 atoms): 3,441 to 6,828 s each on 4 vCPUs (AMD EPYC, Intel Xeon).", "r²SCAN+rVV10 relaxation in VASP, 6 runs (97 to 104 atoms): 239 to 1,671 s each on 16 vCPUs (AMD EPYC, Intel Xeon).", "r²SCAN response to a field in VASP, 4 runs (97 to 104 atoms): 677 to 2,007 s each on 16 vCPUs (AMD EPYC, Intel Xeon).", "r²SCAN+rVV10 force constants in VASP, 4 runs (97 to 104 atoms): 516 to 667 s each on 16 vCPUs (AMD EPYC, Intel Xeon).", "r²SCAN+rVV10 elastic constants in VASP, 6 runs (97 to 104 atoms): 818 to 1,326 s each on 16 vCPUs (AMD EPYC, Intel Xeon).", "HSE06 levels in VASP, 4 runs (97 to 104 atoms): 138 to 244 s each on 16 vCPUs (AMD EPYC, Intel Xeon).", "r²SCAN optical spectrum in VASP, 4 runs (97 to 104 atoms): 386 to 1,390 s each on 16 vCPUs (AMD EPYC).", "r²SCAN response to a field in VASP (again, by damped steps, as the Born charges had missed their sum rule) (97 atoms): 2,397 s on 16 vCPUs (AMD EPYC)."]}